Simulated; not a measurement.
{"formula": "Y4CoZn3", "space_group": "P4/mmm", "property": "magnetic moments under pressure", "method": {"name": "r²SCAN, from cells of slightly less and more volume with the shape and atoms relaxed, at 0 K", "program": "dft", "known_error": "In our tests of r²SCAN on three strongly magnetic metals, the net moment's fall with pressure was within 12% of the measured one in two of them, but three times too small in YFe₂, and in 29 crystals whose d ln m/d ln V was 1 or more, another meta-GGA found no magnetic order in half, and typically differed by a factor of two in the rest."}, "notes": ["The remaining notes are on the crystal's structure and ground state.", "r²SCAN can give a metal moments that are too large, or that the real one lacks, and can choose the wrong order."], "caution": "The crystal's structure or ground state is in some doubt; see the notes after the results.", "values": {"log_moment_slope_with_log_volume": 0.92, "hydrostatic_bulk_modulus_GPa": 66.9}, "structure": {"cell": {"a": 3.516, "c": 14.165}, "sites": [["Y", "2g", 0, 0, 0.1155], ["Y", "2g", 0, 0, 0.3727], ["Co", "1c", 0.5, 0.5, 0], ["Zn", "1d", 0.5, 0.5, 0.5], ["Zn", "2h", 0.5, 0.5, 0.2448]], "relaxed_in": "r²SCAN", "starting_structure": "a calculated one from the Alexandria database"}, "ground_state": {"method": "r²SCAN", "program": "dft", "energy_above_hull_meV_per_atom": 0, "magnetic_order": "antiferromagnetic", "kind_of_order_is_decided_in_this_method": false}, "notes_on_the_results": {"notes": ["With 2% less and more volume (steps of 0.02 in ln V), and the shape and atoms relaxed, in the same magnetic order, the pressure changes by +1.39 and −1.29 GPa, which is a bulk modulus of 66.9 GPa. Each 1% of volume changes a by 0.33% and c by 0.34%.", "The integral of the spin density's size, which is 0.35 μB per atom, changes by −1.91% when squeezed and by +1.75% when stretched, so d ln m/d ln V is 0.92.", "The remaining notes are on the crystal's structure and ground state.", "The magnetic order is undecided, since the lowest states are too close to rank with confidence."]}, "run_times": {"this_property": ["r²SCAN relaxation in a fixed cell, 7 runs (32 atoms, 196 k-points, spin-polarised): from 90 s (2 steps) to 3.8 min (3 steps) on 16 vCPUs (AMD EPYC), summing to 17 min."]}}